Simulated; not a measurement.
{"formula": "K2NaInSb2", "space_group": "Cmce", "property": "orbital make-up of the electronic states", "method": {"name": "r²SCAN+rVV10, with Löwdin's projections of the states", "program": "our DFT code", "known_error": "In our tests on 61 crystals, our DFT code and VASP agreed within 0.05 eV on a centre and 1 point on a share nine times in ten, but another choice of orbitals often changes a share by 10 to 60% of itself, and typically moves a centre by 0.1 eV, or by 0.3 for an early metal's d and 0.7 for a metal's p."}, "notes": ["Our DFT code projects the states on free atoms' orbitals, made orthogonal by Löwdin's method, and our own script averages over energy, so counts and shares are approximate.", "A shell's centre is the mean energy of the middle 80% of its filled states, over all its element's atoms, and its marks are the means around their 10% and 90% points. Its count includes its share of the bonds, so a formally empty shell has one too.", "Energies are from the valence-band top, and states are counted down to −17 eV. A shell may have gaps between its marks, so its centre is a mean and needn't be a level. Weight in a distant band can pull a mark far out, and the centre too.", "The shares of the highest filled and the lowest empty state are means over any states that are degenerate with them. Those within 0.3 eV can differ, since a flatter band nearby can outweigh that state.", "The rest of the states lies in shells that aren't named, such as most elements' outer s, or in no orbital, as between the atoms. Most metals' empty p shells aren't projected on, so their neighbours' counts and shares take in part of that weight.", "These states are calculated without spin–orbit coupling, which would split In 5p and Sb 5p.", "The remaining notes are on the crystal's structure and ground state.", "Without spin–orbit coupling, a narrow gap in r²SCAN+rVV10 of a compound of Sb, Te, Hg or Tl can be too wide as well as too narrow.", "With spin–orbit coupling a gap in r²SCAN+rVV10 is usually too narrow, so it needn't be nearer the real one than the gap without."], "caution": "The crystal's structure or ground state is in some doubt; see the notes after the results.", "structure": {"cell": {"a": 13.997, "b": 16.33, "c": 6.987}, "sites": [["K", "8e", 0.25, 0.1728, 0.25], ["K", "8f", 0, 0.173, 0.7201], ["Na", "8d", 0.3815, 0, 0], ["In", "8d", 0.1326, 0, 0], ["Sb", "8e", 0.25, 0.3941, 0.25], ["Sb", "8f", 0, 0.1058, 0.2059]], "relaxed_in": "r²SCAN+rVV10", "starting_structure": "a calculated one from the Materials Project"}, "values": {"filled_shells": {"K 3p": {"electrons_per_atom": 6.0, "centre_eV": -14.69, "lower_mark_eV": -14.9, "upper_mark_eV": -14.6}, "In 5s": {"electrons_per_atom": 1.2, "centre_eV": -5.49, "lower_mark_eV": -9.3, "upper_mark_eV": -4.0}, "In 5p": {"electrons_per_atom": 2.0, "centre_eV": null, "lower_mark_eV": null, "upper_mark_eV": -1.1}, "Sb 5s": {"electrons_per_atom": 1.6, "centre_eV": -8.4, "lower_mark_eV": -9.4, "upper_mark_eV": -5.3}, "Sb 5p": {"electrons_per_atom": 4.2, "centre_eV": -1.35, "lower_mark_eV": -3.6, "upper_mark_eV": -0.4}}, "shares_within_0.3_eV_of_the_valence_band_top_percent": {"Sb 5p": 94, "In 5p": 2, "the rest": 4}, "shares_within_0.3_eV_of_the_conduction_band_bottom_percent": {"Sb 5p": 36, "In 5s": 31, "Sb 5s": 4, "In 5p": 3, "the rest": 25}, "shares_of_the_highest_filled_state_percent": {"Sb 5p": 97, "the rest": 3}, "shares_of_the_lowest_empty_state_percent": {"Sb 5s": 27, "Sb 5p": 20, "In 5s": 12, "In 5p": 2, "the rest": 39}}, "ground_state": {"method": "r²SCAN+rVV10", "program": "our DFT code", "energy_above_hull_meV_per_atom": 0, "magnetic_order": "none"}, "notes_on_the_results": {"notes": ["Part of In 5p lies far down, among the s bands, which pull its lower mark down to −8.6 eV, and can pull its centre too, which comes out at −3.32 eV, so neither is given as a value.", "The highest energy at which K 3p holds most of the states is −14.54 eV, and the next band begins 4.85 eV above that.", "The remaining notes are on the crystal's structure and ground state.", "The ground state's band edges weren't searched for again with spin–orbit coupling, so its gap with that may be too wide."]}, "run_times": {"this_property": ["Our DFT code, r²SCAN+rVV10 single point with density of states (24 atoms, 36 k-points, 288-point k-mesh for the density of states): 1.7 min on 16 vCPUs (AMD EPYC)."]}}